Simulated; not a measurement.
{"formula": "Cu2InAlSe4", "space_group": "I-4", "property": "point defect", "of": {"defect": "Mg on Cu's site", "site": ["Cu", "2c", 0, 0.5, 0.25]}, "method": {"name": "HSE06 supercell at one k-point, with the atoms held where r²SCAN left them after a search in PBEsol, and corrected for its size", "program": "VASP 6.6.1, with our DFT code for the band gap and the permittivities, and pydefect 0.10.1 for the correction"}, "notes": ["Only the nearest neighbours are listed, so longer bonds may be left out.", "A shallow level's depth isn't the hybrid's own, since the model takes its mass and permittivity from the study in r²SCAN.", "The remaining notes are on the crystal's structure and ground state.", "r²SCAN puts Cu's and Ag's filled d levels too high, so such a compound's gap is typically 0.6 to 1.1 eV too narrow, and can close."], "values": {"host_band_gap_eV": 1.47, "stable_charges": [1, 0], "transition_levels": [{"charges": "+1/0", "above_valence_band_eV": 1.45, "below_conduction_band_eV": 0.01, "kind": "shallow donor"}]}, "structure": {"cell": {"a": 5.697, "c": 11.364}, "sites": [["Cu", "2a", 0, 0, 0], ["Cu", "2c", 0, 0.5, 0.25], ["In", "2b", 0, 0, 0.5], ["Al", "2d", 0, 0.5, 0.75], ["Se", "8g", 0.2337, 0.2368, 0.8681]], "relaxed_in": "r²SCAN", "starting_structure": "a calculated one from the Materials Project"}, "ground_state": {"method": "r²SCAN", "program": "our DFT code", "energy_above_hull_meV_per_atom": 4, "magnetic_order": "none"}, "notes_on_the_results": {"notes": ["Charges from +1 to −1 were calculated, in a supercell of 48 atoms whose images lie 10.7 Å apart. There, at one mean-value k-point, away from Γ, VASP relaxed 13 defect structures with PBEsol, and then, with r²SCAN, the best at each charge that the defect held. A relaxation stops, often at its first step in the second functional, once it is predicted to gain under 4 meV more in the first or 8 meV in the second, and that gain is counted. One that runs out of steps may have up to 50 meV left. The size correction (after Kumagai and Oba) uses a static permittivity of 10.8 to 11.3 by axis. Of two sites it is on the one that is lowest at a charge of +1, by 0.05 eV in PBEsol. Its other charges were started only there, and on another site its levels may differ.", "VASP then ran HSE06 on two of the defect's structures and on the perfect cell, with the atoms held. Those are the states that were stable in r²SCAN or might become so, and the hybrid hasn't tested any other charge. The valence-band top is the perfect cell's highest level, moved by r²SCAN's step from its k-point to the true top, and the gap of 1.5 eV is HSE06's by our DFT code.", "As the Fermi level rises through the gap, the defect's charge goes from +1 to 0. (+1/0) is shallow: no deeper state of its electron was found, and a hydrogen-like model with a calculated band mass of 0.13 free-electron masses binds it by roughly 0.014 eV. No negative state was found to be stable in the gap.", "Counting from the valence-band top, the study from r²SCAN's energies, in the same gap, has (+1/0) shallow, about 0.014 eV from the conduction-band bottom by a hydrogen-like model.", "At a charge of +1, it has 4 Se at 2.55 Å, where Cu had 4 Se at 2.43 Å."], "on_the_method": {"known_error": "Twenty donors' levels were 0.13 eV from measured ones on average, but the eight deeper than 0.1 eV were 0.3 off and the worst 1.2."}}, "run_times": {"this_property": ["Our DFT code, r²SCAN single point (8 atoms, 4×4×4 k-mesh): 9 s on 4 vCPUs (Intel Xeon Platinum 8488C).", "Our DFT code, HSE06 single point (8 atoms, 75 k-points): 30 s on 16 vCPUs (Intel Xeon).", "Our DFT code, r²SCAN single point with band energies (8 atoms, 5×5×5 k-mesh, bands at 4 k-points): 11 s on 4 vCPUs (Intel Xeon 6975P-C).", "Our DFT code, r²SCAN DFPT Γ-point phonons, permittivity and Born charges with their ground state (8 atoms, 200 k-points, further k-points of its own for the field's response): 2.2 min on 16 vCPUs (AMD EPYC).", "pydefect, finite-size charge corrections, 17 runs: 1 to 2 s each on 4 vCPUs (AMD EPYC), summing to 32 s.", "Its runs, timed or not, include those on the perfect crystal, and the semilocal search for the defect's structures."]}}